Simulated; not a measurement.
{"formula": "SrPt4Au8", "space_group": "I4/mmm", "property": "relaxed structure and formation energy", "method": {"name": "r²SCAN", "program": "dft", "known_error": "On alloys and other crystals with few anions or none in our tests, it missed measured formation enthalpies by 0.05 eV per atom and volumes by 1.5% on average. Its competing phases and elements may have used any of our builds. Put on one zero, their energies agreed within 0.13 meV per atom in nine of ten, but about one magnetic run in fifty ended in another state."}, "notes": ["A learned potential took the relaxation's first steps, and DFT finished it. No distortion of lower symmetry was looked for, except any that an order of spins or orbitals brings, so the crystal may be unstable against one.", "The values with spin–orbit coupling rest on a further run, with no atom moved. All the others leave it out.", "The hull is built from a list of measured and predicted phases of these elements, in the same method. Most of those were relaxed by a learned potential and then loosely by DFT, which in a few left the potential's cell as it was.", "In our tests the cohesive energies of 22 transition metals missed by 0.4 eV per atom on average, and a compound carries its elements' errors in proportion.", "The states at the Fermi level are averaged over about 0.1 eV.", "A label such as Au1 counts that element's sites, in the structure's order.", "The formation energy is relative to fcc Sr (ferromagnetic in r²SCAN, unlike the real metal; the moments lower that metal by about 8 meV per Sr atom), fcc Pt and fcc Au.", "Our list of phases has no other structure of this formula, so none was compared."], "values": {"formation_energy_eV_per_atom": -0.242, "energy_above_hull_meV_per_atom": 28, "cohesive_energy_eV_per_atom": 4.23, "band_gap_eV": 0.0, "states_at_fermi_level_per_eV_per_atom": 0.46, "unenhanced_sommerfeld_coefficient_mJ_per_K2_per_mol_of_atoms": 1.09, "density_g_per_cm3": 16.84, "volume_Å3_per_atom": 18.54, "magnetic_order": "none", "formation_energy_with_spin_orbit_eV_per_atom": -0.236, "band_gap_with_spin_orbit_eV": 0.0, "states_at_fermi_level_with_spin_orbit_per_eV_per_atom": 0.49, "dimensions_of_bonding": 3, "is_polar": false, "nearest_neighbours_Å": {"Pt–Au": 2.72, "Sr–Au": 3.16}, "neighbours": {"Sr": "12 Au (4 at 3.16 and 8 at 3.46 Å) and 8 Pt at 3.57 Å", "Pt": "8 Au (4 at 2.72 and 4 at 2.84 Å), 2 Pt at 2.78 Å and 2 Sr at 3.57 Å [icosahedron]", "Au1": "4 Pt at 2.84 Å, 9 Au (5 at 2.98 to 3.00 and 4 at 3.49 Å) and 1 Sr at 3.16 Å", "Au2": "4 Pt at 2.72 Å, 6 Au (2 at 2.93, 2 at 2.98 and 2 at 2.99 Å) and 2 Sr at 3.46 Å [distorted icosahedron]"}, "lowest_mixture_of_other_formulas": [{"formula": "Au", "share_of_atoms": 0.538}, {"formula": "SrPt5", "space_group": "P6/mmm", "share_of_atoms": 0.277, "formation_energy_eV_per_atom": -0.601, "structure_is_from": "the Materials Project"}, {"formula": "Sr2Pt5Au5", "space_group": "Pmmm", "share_of_atoms": 0.185, "formation_energy_eV_per_atom": -0.56, "structure_is_from": "Alexandria"}], "energy_above_that_mixture_meV_per_atom": 28}, "structure": {"cell": {"a": 9.316, "c": 5.554}, "sites": [["Sr", "2a", 0, 0, 0], ["Pt", "8f", 0.25, 0.25, 0.25], ["Au", "8i", 0.3391, 0, 0], ["Au", "8j", 0.2779, 0.5, 0]], "relaxed_in": "r²SCAN", "before_relaxation": {"source": "a calculated one from the Alexandria database", "space_group": "I4/mmm", "cell": {"a": 9.396, "c": 5.628}, "sites": [["Sr", "2a", 0, 0, 0], ["Pt", "8f", 0.25, 0.25, 0.25], ["Au", "8i", 0.3384, 0, 0], ["Au", "8j", 0.2771, 0.5, 0]]}}, "notes_on_the_results": {"notes": ["No lower state came from starting with parallel or opposed spins."]}, "run_times": {"relaxation_and_ground_state": ["The learned potential PET-MAD, first guess at the structure, which DFT may not use (13 atoms): 15 s on 4 vCPUs (AMD EPYC).", "r²SCAN single point, 7 runs (13 atoms): from 19 s (45 k-points, spin-polarised) to 49 s (160 k-points, spin-polarised, light settings) on 4 vCPUs (Intel Xeon), summing to 3.8 min.", "r²SCAN single point, 5 runs (spin-polarised, light settings): from 16 s (13 atoms, 160 k-points) to 89 s (26 atoms, 96 k-points) on 16 vCPUs (Intel Xeon), summing to 3.2 min.", "r²SCAN relaxation, 2 runs (13 atoms, 4 steps): 13 s (160 k-points) and 24 s (360 k-points) on 16 vCPUs (Intel Xeon).", "r²SCAN single point with band energies (13 atoms, 180 k-points, bands at 94 k-points): 20 s on 16 vCPUs (Intel Xeon).", "r²SCAN single point with density of states (13 atoms, 6×6×6 k-mesh, 12×12×12 k-mesh for the density of states): 32 s on 16 vCPUs (Intel Xeon).", "r²SCAN+SOC single point with density of states (13 atoms, 6×6×6 k-mesh, 12×12×12 k-mesh for the density of states): 1.8 min on 16 vCPUs (Intel Xeon).", "Together these used 2.0 vCPU-hours."]}}